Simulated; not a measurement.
{"material": "bilayer Pb₃As₂Te₆", "family": "van der Waals bilayers", "design": {"layer": "Pb3As2Te6"}, "joint": "bilayer Pb₃As₂Te₆", "method": "Two layers in vacuum, at 0 K, with their atoms and lattice relaxed in r²SCAN+rVV10 (PAW, 500 eV, and 700 eV for the lattice). They are also pressed up to 1.2 Å closer and relaxed again, and the lower minimum is kept. Stiffnesses are those between the layers' centres of mass, with each plane of atoms free to move as a whole, and that for shear is the mean of two directions. The parted layers keep the joint's lattice. Where a crystal has two unlike gaps that alternate, only one is calculated. Band gaps are found on a k-mesh, where any spin–orbit shift is r²SCAN's, and any shift to HSE06 is interpolated from a mesh that may be coarser. Energies and forces have no spin–orbit coupling or dipole correction. No other stacking, magnetic order or charge-density wave is sought.", "check_against_measurements": {"summary": "Against the shear modes of few-layer graphene, hBN and 18 stacks of chalcogenides, measured by Raman scattering or pump and probe, the mean shear stiffness was 38% off in a change between two of them, and it met the check's bar only without Bi₂Te₃ (Zhao et al., 2014), which had been set aside beforehand. It was too low in every case, and by 26 to 62% in the tellurides, among them MnBi₂Te₄ (Bartram et al., 2022), the only magnet or ternary, and one crystal's softer direction was threefold off (Froehlicher et al., 2017). Against breathing modes the normal stiffness was too low in 17 of 20 crystals, and most of its error is from Bi₂Te₃ and MnBi₂Te₄, whose measurements others contradict. The gap was 0.15 Å wider on average than 26 bulk crystals' (Crystallography Open Database), or 0.08 Å without the four whose outermost atoms are pnictogens. The work of separation missed its bar, and at 0.19 J/m² off in a change did no better than predicting none.", "properties": {"shear stiffness": {"bar": "met", "least_change_taken_as_resolved": "40%"}, "normal stiffness": {"bar": "missed, with an error in a change of 76% on all 20 crystals, against a bar of 28%, and 104% for predicting no change", "least_change_taken_as_resolved": "80%"}, "gap between the layers": {"bar": "missed, with an error in a change of 0.33 Å, against a bar of 0.15, and 0.64 for predicting no change", "least_change_taken_as_resolved": "0.35 Å"}}, "failed": {"work of separation": "an error in a change of 0.19 J/m², against a bar of 0.10 and 0.19 for predicting no change"}}, "start": "The layers began as they lie in a library's structure of the crystal, which a learned potential had relaxed. The library doesn't list that structure as measured. Their gap began at 3.17 Å. Once relaxed, they were pressed 1.2 Å closer and relaxed again, which led to the same energy, within 0.002 J/m².", "spins": "The calculation has no spin polarisation.", "k_mesh": [15, 15], "values": {"normal_stiffness_GPa_per_nm": 26.7, "breathing_mode_per_cm": 9.6, "breathing_mode_share_of_rigid_motion": 0.96, "shear_stiffness_GPa_per_nm": 17.3, "shear_modes_per_cm": [7.7, 7.7], "gap_between_outermost_nuclei_angstrom": 2.711, "nearest_atoms": "Te–Te", "nearest_distance_angstrom": 3.68, "work_of_separation_J_per_m2": 0.375, "rigid_pull_angstrom_and_J_per_m2": [[-0.3595, 0.0366], [-0.1795, 0.0075], [0.0005, 0.0], [0.1805, 0.0055], [0.3605, 0.0193], [0.5405, 0.0384], [0.7205, 0.0607], [0.9005, 0.0847], [1.0805, 0.1092]], "one_layer_as_it_lies_in_the_joint": {"method": "HSE06 plus r²SCAN's spin–orbit shift", "band_gap_eV": 0.42}, "bilayer": {"method": "HSE06 plus r²SCAN's spin–orbit shift", "band_gap_eV": 0.33}}, "structure_before_relaxing": {"lattice_angstrom": [[4.3723, 0.0, 0.0], [-2.1862, 3.7866, 0.0], [0.0, 0.0, 58.32]], "symbols": ["Pb", "Te", "Te", "Pb", "Pb", "Te", "Te", "As", "As", "Te", "Te", "Pb", "Te", "Te", "Pb", "Pb", "Te", "Te", "As", "As", "Te", "Te"], "positions_angstrom": [[0.0, 0.0, 18.331], [2.186, 1.262, 16.325], [0.0, 2.524, 20.338], [0.0, 2.524, 14.28], [2.186, 1.262, 22.382], [0.0, 0.0, 12.279], [0.0, 0.0, 24.384], [2.186, 1.262, 10.534], [0.0, 2.524, 26.129], [0.0, 2.524, 9.09], [2.186, 1.262, 27.573], [2.186, 1.262, 39.989], [0.0, 2.524, 37.982], [0.0, 0.0, 41.995], [0.0, 0.0, 35.938], [0.0, 2.524, 44.04], [2.186, 1.262, 33.936], [2.186, 1.262, 46.041], [0.0, 2.524, 32.191], [0.0, 0.0, 47.786], [0.0, 0.0, 30.747], [0.0, 2.524, 49.23]], "layer": [0, 0, 0, 0, 0, 0, 0, 0, 0, 0, 0, 1, 1, 1, 1, 1, 1, 1, 1, 1, 1, 1]}, "structure": {"lattice_angstrom": [[4.311, 0.0, 0.0], [-2.1555, 3.7334, 0.0], [0.0, 0.0, 54.0]], "symbols": ["Pb", "Te", "Te", "Pb", "Pb", "Te", "Te", "As", "As", "Te", "Te", "Pb", "Te", "Te", "Pb", "Pb", "Te", "Te", "As", "As", "Te", "Te"], "positions_angstrom": [[0.0, 0.0, 16.415], [2.156, 1.244, 14.411], [0.0, 2.489, 18.421], [0.0, 2.489, 12.388], [2.156, 1.244, 20.441], [0.0, 0.0, 10.381], [0.0, 0.0, 22.447], [2.156, 1.244, 8.614], [0.0, 2.489, 24.21], [0.0, 2.489, 7.191], [2.156, 1.244, 25.644], [2.156, 1.244, 37.584], [0.0, 2.489, 35.578], [0.0, 0.0, 39.589], [0.0, 0.0, 33.558], [0.0, 2.489, 41.612], [2.156, 1.244, 31.553], [2.156, 1.244, 43.618], [0.0, 2.489, 29.79], [0.0, 0.0, 45.386], [0.0, 0.0, 28.355], [0.0, 2.489, 46.808]], "layer": [0, 0, 0, 0, 0, 0, 0, 0, 0, 0, 0, 1, 1, 1, 1, 1, 1, 1, 1, 1, 1, 1]}, "run_times": ["r²SCAN+rVV10 relaxation of the lattice in the DFT code, 2 runs (22 atoms): 277 to 354 s each on 16 vCPUs (AMD EPYC).", "r²SCAN+rVV10 relaxation, 3 runs (11 to 22 atoms): 22 to 39 s each on 16 vCPUs (AMD EPYC).", "r²SCAN+rVV10 single points, 19 runs (22 atoms): 113 to 2,272 s each on 16 vCPUs (AMD EPYC, Intel Xeon).", "r²SCAN+rVV10 band edges, 4 runs (11 to 22 atoms): 14 to 90 s each on 16 vCPUs (AMD EPYC, Intel Xeon).", "r²SCAN spin–orbit band edges (11 atoms): 335 s on 16 vCPUs (Intel Xeon).", "HSE06 band edges, 2 runs (11 to 22 atoms): 248 to 807 s each on 16 vCPUs (Intel Xeon).", "r²SCAN spin–orbit band edges (22 atoms): 315 s on 60 vCPUs (Intel Xeon)."]}